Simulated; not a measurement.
{"formula": "Na2Ag2NpTe4", "space_group": "C2/m", "property": "altermagnetism and spin splitting", "method": {"name": "r²SCAN+rVV10", "program": "dft", "known_error": "Its classing of a given order agreed with a second analysis for all 137 antiferromagnets in our tests, so it is as sure as the calculated order and structure."}, "notes": ["These values belong to the calculated collinear order, which may well not be the real one, and another order would have others.", "The values leave out spin–orbit coupling.", "The remaining notes are on the crystal's structure and ground state.", "A partly filled 5f shell has several states in r²SCAN, and a calculation can end in one that is up to 0.1 eV per atom above the lowest, with another gap and another ranking of the magnetic orders.", "The moments on neptunium are the spins alone, without the orbital moment, which opposes the spin and is usually as large or larger. The real moments on neptunium, and their order, may be quite different, or they may vanish.", "r²SCAN+rVV10 can choose the wrong magnetic order, or give one to a crystal that really has none."], "caution": "The crystal's structure or ground state is in some doubt; see the notes after the results.", "values": {"is_altermagnet": false, "largest_spin_moment_within_a_sphere_μB": 3.36}, "structure": {"cell": {"a": 15.858, "b": 4.386, "c": 8.135, "beta": 115.06}, "sites": [["Na", "4i", 0.1317, 0, 0.5752], ["Ag", "4i", 0.3131, 0, 0.0063], ["Np", "2a", 0, 0, 0], ["Te", "4i", 0.2107, 0, 0.2311], ["Te", "4i", 0.5023, 0, 0.7367]], "relaxed_in": "r²SCAN+rVV10", "starting_structure": "a calculated one from the Alexandria database"}, "ground_state": {"method": "r²SCAN+rVV10", "program": "dft", "energy_above_hull_meV_per_atom": 20, "magnetic_order": "antiferromagnetic"}, "notes_on_the_results": {"notes": ["In the calculated order, spins are opposed in all of the Np–Np pairs at 4.39 Å. The real crystal's pattern can be another.", "It isn't an altermagnet, since a translation takes one spin's atoms to the other's, which makes the two spins' bands the same at every k-point. None of the orders that were searched is one.", "The remaining notes are on the crystal's structure and ground state.", "Against the structure on which the magnetic orders were first compared, the lowest one's relaxation strains the crystal by up to 1.1% and shifts atoms by up to 0.05 Å.", "The ground state's band edges weren't searched for again with spin–orbit coupling, so its gap with that may be too wide.", "In r²SCAN+rVV10, a gap as narrow as this crystal's is often half the real one, or less."]}}